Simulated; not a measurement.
{"formula": "SrCrCuAs2", "space_group": "I-4m2", "property": "magnetocrystalline anisotropy and orbital moments", "method": {"name": "r²SCAN with spin–orbit coupling, in the projected form, by second variation, summed by tetrahedra", "program": "dft", "known_error": "On 20 ferromagnetic metals in our tests, given their measured structures and orders, it had the measured easy direction for 16 and the anisotropy constant within a factor of two for 10, but another order can reverse its sign. r²SCAN has no unique form for spins that can tilt. On 60 random magnets with small cells, in the DFT code but with smearing, older PAW data and coarser k-meshes, the spin–orbit part in its multicollinear form, which we trust less, differed from the projected form's by a median of 21%, and had the other sign for 6. In the projected form, second variation came within 10% of self-consistent runs for 56 of the 58 of those that had both."}, "notes": ["The anisotropy field is 2K/M, the magnetic hardness is √(K/μ₀M²), and the bound on the energy product is for a coercivity as large as that field.", "The anisotropy is for 0 K, and includes the dipolar energy. We haven't tested the orbital moments against measurements.", "The remaining notes are on the crystal's structure and ground state.", "r²SCAN puts the magnetic metals Cr, Fe and Co too low in energy beside many of their compounds, so one that has been made can seem unstable, most of all where that element is among its competing phases.", "r²SCAN can give a metal moments that are too large, or that the real one lacks, and can choose the wrong order."], "structure": {"cell": {"a": 4.066, "c": 12.41}, "sites": [["Sr", "2a", 0, 0, 0], ["Cr", "2c", 0, 0.5, 0.25], ["Cu", "2d", 0, 0.5, 0.75], ["As", "4e", 0, 0, 0.3624]], "relaxed_in": "r²SCAN", "starting_structure": "a guess, made by putting other elements into a known structure and scaling its cell"}, "values": {"anisotropy_constant_MJ_per_m3": 0.13, "anisotropy_energy_meV_per_magnetic_atom": 0.084, "easy_axis": "c", "direction_is_clear_of_the_k_point_error": true, "anisotropy_field_T": 0.97, "magnetic_hardness_parameter": 1.19, "bound_on_the_energy_product_kJ_per_m3": 23, "spin_magnetisation_T": 0.34, "orbital_moments_μB": {"spins along c": {"Cr": -0.017, "Cu": 0.005, "As": 0.002}, "spins along a": {"Cr": -0.014, "Cu": 0.004, "As": 0.004}}}, "ground_state": {"method": "r²SCAN", "program": "dft", "energy_above_hull_meV_per_atom": 55, "magnetic_order": "ferromagnetic"}, "notes_on_the_results": {"notes": ["Spin–orbit coupling is added to the collinear state by second variation. In r²SCAN the spin moments within atomic spheres are Cr 3.05, Cu −0.06, As −0.15 μB.", "The easy axis is c. Spins at right angles to it, along a, cost 0.084 meV per magnetic atom more, so K = 0.131 MJ/m³, to within about 0.024 from the k-points and how they are summed.", "In meV per magnetic atom, the energy along a less that along c is made of +0.101 from spin–orbit coupling in second variation with smearing, +0.003 from removing the smearing and −0.021 from the dipolar fields between the atoms (without a sample's shape). Half the change in each element's spin–orbit energy is Sr +0.003, Cr +0.070, Cu +0.002, As +0.027. That splits what two elements cause together equally between them, and would add up to the first part if second order were exact.", "Orbital moments are means over a site's atoms, projected on orthogonalised (Löwdin) atomic orbitals, in second variation, and positive where parallel to the atom's spin.", "The dipolar part is summed over the spin density of the run without spin–orbit coupling. It leaves out each atom's field on itself, taking an atom to be all the points that lie nearest to it. With touching spheres as the atoms, it would be −0.017 meV per magnetic atom, in place of −0.021.", "In its projected form, r²SCAN sees the spin density only along the direction that is being tested, so a tilt of the spins away from that direction has no exchange field.", "The finest k-mesh has 3,888 points. The directions' energies are summed on it by tetrahedra, which have no smearing but converge more slowly with the k-mesh. The density, the spin and orbital moments and the elements' shares have a Gaussian smearing of 0.1 eV. The PAW data and the cutoff, of 528 eV, are the defaults of the DFT code."]}, "run_times": {"this_property": ["r²SCAN single point (5 atoms, 486 k-points, spin-polarised): 57 s on 4 vCPUs (Intel Xeon).", "NumPy and SciPy, dipolar sum over the spin density: 12 s on 4 vCPUs (Intel Xeon).", "r²SCAN single point with force-theorem magnetic anisotropy, continued from the converged state (5 atoms, 486 k-points, 3,888-point k-mesh for the non-self-consistent bands, spin-polarised): 5.0 min on 4 vCPUs (Intel Xeon).", "Together these used 25 vCPU-minutes."]}}